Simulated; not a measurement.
{"formula": "UNF", "space_group": "P4/nmm", "property": "band gap", "method": {"name": "HSE06, without phonons or spin–orbit coupling", "program": "dft", "known_error": "We have no test on such magnets, and in our tests on four magnetic dioxides of actinides HSE06 missed the measured gap by 0.3 eV on average."}, "notes": ["Whether the gap is direct is judged in the zone of the magnetic cell, which is twice as large as the crystal's primitive cell and folds its bands.", "HSE06 with spin–orbit coupling isn't set up here for magnets.", "Spin–orbit coupling, which is left out, splits a partly filled f shell, and may change this gap markedly.", "The remaining notes are on the crystal's structure and ground state.", "A partly filled 5f shell has several states in r²SCAN, and a calculation can end in one that is up to 0.1 eV per atom above the lowest, with another gap and another ranking of the magnetic orders. In our tests against measurement, r²SCAN bound U₂N₃ too strongly, by 0.12 to 0.15 eV per atom, though it had UN's formation energy right.", "The ground state's moments on uranium are the spins alone, without the orbital moments that spin–orbit coupling brings. The real moments on uranium, and their order, may be quite different, or they may vanish.", "r²SCAN puts the filled 5f levels of uranium too high and the empty ones too low, so the real gap may be much wider than r²SCAN's, as it was by 1.5 to 2 eV in our tests of three dioxides.", "The ground state's two gaps alone don't show whether spin–orbit coupling has inverted the bands.", "r²SCAN can choose the wrong magnetic order, or give one to a crystal that really has none."], "values": {"band_gap_eV": 2.44, "gap_type": "direct", "least_direct_gap_eV": 2.44, "band_gap_with_spin_orbit_eV": null}, "structure": {"origin_choice": 2, "cell": {"a": 3.922, "c": 5.737}, "sites": [["U", "2c", 0.25, 0.25, 0.2014], ["N", "2a", 0.75, 0.25, 0], ["F", "2b", 0.75, 0.25, 0.5]], "relaxed_in": "r²SCAN", "starting_structure": "a guess, made by putting other elements into another crystal's structure, and relaxing or resizing it with learned potentials"}, "ground_state": {"method": "r²SCAN", "program": "dft", "energy_above_hull_meV_per_atom": 0, "band_gap_eV": 0.52, "band_gap_with_spin_orbit_eV": 0.33, "magnetic_order": "antiferromagnetic"}, "run_times": {"this_property": ["HSE06 single point with band energies, 2 runs (12 atoms, 36 k-points, bands at 6 k-points, spin-polarised): 1.9 to 2.8 min each on 16 vCPUs (AMD EPYC).", "PBEsol+U single point, 8 runs (12 atoms, 16 k-points, spin-polarised): 9 to 55 s each on 4 vCPUs, summing to 4.6 min.", "PBEsol+U search for the lowest filling of the orbitals (12 atoms, 16 k-points, spin-polarised, light settings): 2.8 min on 4 vCPUs (AMD EPYC).", "Together these used 1.7 vCPU-hours."]}}